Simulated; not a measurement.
{"formula": "Ca2InGaF8", "space_group": "P2/m", "property": "elastic stiffness", "method": {"name": "r²SCAN, from the stresses under strains of about 1% with the atoms relaxed, at 0 K", "program": "dft", "known_error": "In our tests of r²SCAN on semiconductors and insulators without moments, the bulk modulus was typically 6% from the measured one (167 crystals), and the shear modulus 4%, mostly too high (57)."}, "notes": ["The constants are the independent ones, in Voigt's notation, with x along a and y in the plane of a and b.", "The first three moduli are a polycrystal's, as Hill's means of Reuss's and Voigt's bounds, and they give the sound speeds and the Debye temperature. The hydrostatic bulk modulus is a single crystal's, in the limit of zero pressure. The minimum conductivity is Cahill's estimate of what vibrations alone would carry in the same solid fully disordered, at high temperature, and isn't the crystal's.", "An elastically stable crystal can still have unstable vibrations.", "The remaining notes are on the crystal's structure and ground state.", "The gap of a halide in r²SCAN is typically 25 to 35% too narrow, by our tests."], "caution": "Some of these results are doubtful; see the notes after them.", "values": {"bulk_modulus_GPa": 54.2, "shear_modulus_GPa": 13.3, "young_modulus_GPa": 36.9, "poisson_ratio": 0.39, "elastically_stable": true, "elastic_constants_GPa": {"C11": 71.1, "C12": 34.6, "C13": 47.4, "C22": 127, "C23": 41.4, "C33": 74.9, "C44": 12.8, "C55": 47.7, "C66": 5.2, "C15": 16.2, "C25": 6.6, "C35": 19.2, "C46": 7.2}, "density_g_per_cm3": 3.74, "hydrostatic_bulk_modulus_GPa": 50.6, "bulk_modulus_bounds_GPa": [50.6, 57.7], "shear_modulus_bounds_GPa": [3.5, 23.1], "universal_anisotropy_index": 28, "bulk_over_shear_modulus": 4.06, "young_moduli_along_x_y_z_GPa": [40.0, 102, 38.6], "linear_compressibilities_along_x_y_z_per_TPa": [8.89, 3.33, 7.55], "longitudinal_sound_speed_km_per_s": 4.38, "transverse_sound_speed_km_per_s": 1.89, "mean_sound_speed_km_per_s": 2.13, "debye_temperature_K": 255, "minimum_lattice_thermal_conductivity_W_per_m_K": 0.73}, "structure": {"cell": {"a": 4.979, "b": 7.312, "c": 5.076, "beta": 90.31}, "sites": [["Ca", "2i", 0, 0.2562, 0], ["In", "1g", 0.5, 0, 0.5], ["Ga", "1h", 0.5, 0.5, 0.5], ["F", "2m", 0.2212, 0, 0.889], ["F", "2n", 0.237, 0.5, 0.7874], ["F", "4o", 0.2972, 0.3188, 0.3261]], "relaxed_in": "r²SCAN", "starting_structure": "a calculated one from the Alexandria database"}, "ground_state": {"method": "r²SCAN", "program": "dft", "energy_above_hull_meV_per_atom": 103, "magnetic_order": "none"}, "notes_on_the_results": {"notes": ["The crystal is so anisotropic that its polycrystal's shear modulus, and what follows from that, is only a rough guide. The stiffness against a strain in the proportions ε₄ = −0.6, ε₆ = 1 is so near zero that a small error could make the crystal unstable.", "With so soft a strain, the shear modulus, and all that follows from that, is rough."]}, "run_times": {"this_property": ["r²SCAN relaxation in a fixed cell for the elastic constants, 9 runs (12 atoms, 96 k-points): from 7 s (1 step) to 26 s (5 steps) on 16 vCPUs, summing to 1.7 min."]}}